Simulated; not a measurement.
{"material": "amorphous SiO₂/largely crystalline HfO₂ with an oxide layer of 50% Bi and 50% Zr", "family": "dipole layers between amorphous silica and largely crystalline hafnia", "design": {"dopant": "Bi", "codopant": "Zr", "share": 50}, "added_cations_1e14_per_cm2": {"Bi": 3.63, "Zr": 3.63}, "method": "Learned potentials made this structure. NEP89 quenched the two films, and PET-MAD relaxed them, and then, with every mass set to 25 u, melted the middle of the stack at 5000 K, held it at 3200 K for 4.5 ps, cooled it to 1400 K in 9 ps and then to 100 K, and relaxed it. r²SCAN at 500 eV (PAW, Γ point, dipole correction) then relaxed it for up to 12 steps, towards 0.12 eV/Å. Atoms tagged 0 stayed where the potentials put them, and those tagged 2 moved as one body. The undoped stacks' and crystalline oxides' values were calculated beforehand in the DFT code, with the same PAW files. A threshold shift is the vacuum step of a blank, which is the same stack with a layer of HfO₂, less this stack's.", "check_against_measurements": "This method missed its check: for six elements, differences between mean shifts were 0.32 V off, where 0.25 was allowed and predicting no change gives 0.44. That supports a large change's direction, and not its size. The other quantities are unchecked. No measured shift was compared for Bi. No measured shift was compared for Zr.", "limits": "There is no silicon channel, gate metal or fixed charge, and the layer was put at the interface by hand. The potentials have no explicit long-range electrostatics. PET-MAD's energies favour large dipoles more than r²SCAN's do, so it probably exaggerates differences between layers. The slab's free faces can set its gap. The melt's height is fixed by an assumed volume for each oxide, which the added thickness mostly repeats.", "note": "This is one small glass. Its step scatters from glass to glass by 0.6 to 1.2 V, depending on the layer, so only the mean of many is a prediction. A state's shares are as the DFT code divides it among the atoms, and another division would give other shares.", "zero_of_the_shifts": "The blank only adds HfO₂ to HfO₂, which should shift nothing, yet its vacuum step lies 0.26 ± 0.05 V from that of the stack with no layer, for an unknown cause. So the zero of these shifts is unsure by about that much, and those from the blank were mostly more negative than the measured ones.", "threshold_shift_of_all_cells_V": {"mean": -0.333, "standard_error": 0.068, "cells": 127, "mean_from_the_stack_with_no_layer": -0.069}, "r2SCAN": {"vacuum_step_hafnia_less_silica_eV": -1.905, "slab_gap_eV": 3.645, "highest_filled_state_shares": {"O": 0.9, "Si": 0.01, "Hf": 0.03, "Zr": 0.01, "Bi": 0.06}, "lowest_empty_state_shares": {"O": 0.43, "Si": 0.0, "Hf": 0.16, "Zr": 0.0, "Bi": 0.41}, "threshold_shift_V": 0.412, "largest_force_left_eV_per_angstrom": 0.108, "dopants": {"Bi": {"effective_coordination_number": 3.3, "oxygen_bond_angstrom": 2.187, "share_of_its_oxygens_on_Si": 0.27, "share_of_its_oxygens_on_Hf": 0.73}, "Zr": {"effective_coordination_number": 4.54, "oxygen_bond_angstrom": 2.039, "share_of_its_oxygens_on_Si": 0.41, "share_of_its_oxygens_on_Hf": 0.53}}, "Si_O_Si_bridges": 41, "oxygens_on_one_Si": 14, "O_O_bonds": 0}, "HSE06_on_that_structure": {"vacuum_step_hafnia_less_silica_eV": -2.046, "slab_gap_eV": 4.527}, "structure_from_the_learned_potentials": {"cell_angstrom": [10.5, 10.5, 29.0], "elements": "O Si Si O O Si Si O O Si O O Si O O O O O Si O O O O O O O O O Si O O Si O O O Si Si O O O Si O O O Si O O Si O O Si Si Si O Si O O O O Si O O Si Si Si O Si Si O O O O Hf Hf O Hf Hf O O O Hf Hf O O O O O O O O O O Hf O O O Hf Hf Hf O O O O O O Hf O Hf O O O O O O O O O Hf Hf Hf O O O Hf O O O Hf O O Hf Hf Hf O O Hf O O Hf O O Hf O Hf O O Zr Zr O O Bi O O O Zr O Bi O O Bi O O O Bi Zr O", "tags": "1000101111101001001100001010101011101111000010000101110001101010001001101211121122121222121222211212211122211212112222212111111212112122221111221111111111111111111111", "positions_angstrom": [[10.097, 0.042, 9.771], [2.773, 7.508, 5.884], [5.548, 6.995, 6.688], [3.584, 1.217, 7.629], [2.555, 2.777, 12.457], [3.217, 6.475, 8.394], [10.42, 4.713, 10.312], [5.904, 8.591, 14.242], [4.659, 0.183, 9.692], [3.602, 0.112, 16.337], [8.453, 2.428, 8.976], [2.497, 7.604, 7.483], [1.642, 2.242, 11.234], [8.548, 8.969, 5.726], [0.393, 4.509, 6.462], [9.376, 9.712, 12.278], [6.854, 7.806, 7.2], [10.115, 5.268, 8.825], [3.738, 1.426, 9.234], [2.765, 9.34, 16.781], [9.142, 8.653, 8.296], [6.147, 5.694, 5.926], [2.276, 0.732, 5.496], [8.913, 0.657, 7.263], [0.954, 3.478, 10.416], [10.33, 0.14, 5.119], [0.536, 1.257, 11.906], [8.212, 4.478, 7.17], [9.744, 0.46, 11.313], [4.796, 1.503, 5.346], [9.011, 4.185, 10.934], [2.027, 4.667, 6.416], [2.865, 6.715, 9.94], [5.67, 8.245, 10.162], [4.231, 2.939, 9.615], [0.05, 9.358, 8.716], [5.483, 3.944, 9.453], [2.374, 1.333, 10.097], [6.117, 10.241, 11.809], [1.936, 7.754, 12.146], [6.69, 4.342, 6.627], [7.545, 0.778, 5.002], [4.416, 7.71, 5.732], [2.776, 3.269, 6.006], [5.95, 9.884, 10.248], [5.593, 3.934, 7.769], [2.401, 5.958, 5.448], [9.656, 5.201, 7.278], [9.346, 6.672, 6.667], [8.54, 1.59, 11.408], [8.824, 0.057, 5.731], [5.667, 6.813, 10.986], [7.611, 4.688, 16.902], [0.861, 8.326, 9.659], [1.202, 10.078, 5.824], [2.55, 5.073, 7.904], [4.798, 6.534, 8.048], [0.531, 6.005, 11.044], [5.392, 5.429, 10.128], [6.364, 1.635, 5.76], [6.593, 3.233, 10.422], [6.475, 1.238, 7.342], [8.158, 2.88, 10.514], [3.366, 1.736, 6.113], [7.773, 1.135, 8.325], [0.888, 9.844, 7.414], [1.503, 7.276, 10.69], [8.456, 7.984, 6.992], [6.737, 3.186, 5.514], [7.079, 6.74, 11.8], [7.231, 0.007, 9.409], [1.851, 8.677, 5.23], [4.528, 0.499, 19.48], [4.613, 2.238, 23.572], [4.626, 6.716, 12.301], [7.926, 8.986, 19.812], [1.132, 5.574, 19.173], [2.862, 1.09, 23.996], [1.327, 3.558, 18.592], [2.218, 5.71, 17.033], [2.86, 10.155, 22.468], [6.365, 10.154, 22.467], [10.256, 5.804, 17.704], [4.612, 3.491, 21.99], [0.086, 7.19, 15.619], [6.365, 8.781, 23.937], [9.863, 8.78, 23.948], [8.124, 8.743, 21.985], [5.044, 9.165, 18.37], [2.86, 6.342, 23.997], [3.26, 2.105, 20.145], [4.613, 0.766, 22.181], [9.86, 4.9, 22.473], [8.112, 6.019, 22.177], [6.364, 1.089, 23.995], [2.747, 4.856, 20.388], [8.085, 5.746, 19.572], [4.612, 7.488, 23.568], [1.88, 2.192, 17.12], [1.104, 8.742, 21.985], [8.115, 3.493, 21.988], [9.179, 7.452, 19.34], [2.797, 7.458, 14.933], [8.087, 8.185, 15.488], [1.112, 0.77, 22.179], [2.859, 4.902, 22.475], [4.611, 6.016, 22.182], [1.222, 2.345, 20.167], [5.562, 2.226, 19.16], [6.364, 3.53, 23.943], [1.297, 5.078, 14.091], [8.115, 0.769, 22.176], [0.208, 8.91, 17.571], [1.166, 0.878, 18.66], [1.111, 3.491, 21.992], [2.858, 8.782, 23.936], [6.362, 6.341, 23.995], [8.115, 2.236, 23.57], [6.362, 4.903, 22.472], [6.165, 8.682, 16.45], [4.614, 8.741, 21.985], [9.836, 2.085, 20.354], [2.876, 9.943, 20.281], [1.761, 7.66, 16.654], [4.569, 5.302, 18.543], [9.93, 5.076, 20.329], [6.699, 7.319, 20.017], [8.114, 7.488, 23.568], [6.449, 4.612, 20.397], [9.858, 3.528, 23.946], [9.2, 7.591, 17.151], [1.023, 9.439, 19.393], [1.109, 7.49, 23.569], [9.774, 9.864, 20.305], [9.859, 6.337, 23.997], [9.863, 10.15, 22.47], [9.862, 1.085, 23.998], [1.11, 6.017, 22.181], [4.547, 3.781, 19.868], [6.401, 10.322, 20.351], [5.147, 7.049, 16.44], [4.317, 5.185, 16.522], [2.862, 3.531, 23.948], [1.112, 2.236, 23.574], [4.087, 4.888, 14.36], [5.097, 10.328, 15.783], [2.701, 6.357, 13.42], [6.003, 0.111, 13.721], [7.589, 6.223, 17.587], [3.334, 3.372, 16.37], [9.429, 9.678, 14.386], [4.99, 1.847, 13.85], [3.696, 1.011, 17.689], [6.151, 4.312, 16.39], [0.242, 4.913, 15.766], [7.781, 0.385, 14.458], [7.838, 2.378, 19.971], [0.52, 2.94, 15.973], [2.672, 1.082, 15.385], [6.32, 6.569, 13.756], [8.707, 4.734, 15.715], [7.735, 9.1, 17.814], [1.819, 7.503, 18.997], [4.573, 7.491, 19.657], [3.443, 2.89, 14.243], [8.097, 3.953, 18.329]]}, "structure_after_r2SCAN": {"cell_angstrom": [10.5, 10.5, 29.0], "elements": "O Si Si O O Si Si O O Si O O Si O O O O O Si O O O O O O O O O Si O O Si O O O Si Si O O O Si O O O Si O O Si O O Si Si Si O Si O O O O Si O O Si Si Si O Si Si O O O O Hf Hf O Hf Hf O O O Hf Hf O O O O O O O O O O Hf O O O Hf Hf Hf O O O O O O Hf O Hf O O O O O O O O O Hf Hf Hf O O O Hf O O O Hf O O Hf Hf Hf O O Hf O O Hf O O Hf O Hf O O Zr Zr O O Bi O O O Zr O Bi O O Bi O O O Bi Zr O", "tags": "1000101111101001001100001010101011101111000010000101110001101010001001101211121122121222121222211212211122211212112222212111111212112122221111221111111111111111111111", "positions_angstrom": [[10.132, 0.09, 9.733], [2.773, 7.508, 5.884], [5.548, 6.995, 6.688], [3.584, 1.217, 7.629], [2.755, 2.76, 12.391], [3.217, 6.475, 8.394], [10.457, 4.764, 10.322], [6.564, 8.797, 14.018], [4.691, 0.233, 9.682], [4.18, 0.308, 16.139], [8.469, 2.428, 8.972], [2.497, 7.604, 7.483], [1.734, 2.313, 11.225], [8.548, 8.969, 5.726], [0.393, 4.509, 6.462], [9.508, 9.757, 12.23], [6.854, 7.806, 7.2], [10.115, 5.268, 8.825], [3.752, 1.456, 9.223], [3.374, 9.567, 16.719], [9.142, 8.653, 8.296], [6.147, 5.694, 5.926], [2.276, 0.732, 5.496], [8.913, 0.657, 7.263], [1.066, 3.596, 10.461], [10.33, 0.14, 5.119], [0.563, 1.374, 11.88], [8.212, 4.478, 7.17], [9.813, 0.521, 11.264], [4.796, 1.503, 5.346], [9.078, 4.155, 10.945], [2.027, 4.667, 6.416], [2.854, 6.671, 9.945], [5.74, 8.295, 9.954], [4.256, 2.963, 9.624], [0.05, 9.358, 8.716], [5.515, 3.954, 9.444], [2.376, 1.37, 10.062], [6.221, 10.228, 11.72], [2.07, 7.815, 12.101], [6.69, 4.342, 6.627], [7.545, 0.778, 5.002], [4.416, 7.71, 5.732], [2.776, 3.269, 6.006], [5.987, 9.909, 10.173], [5.593, 3.934, 7.769], [2.401, 5.958, 5.448], [9.656, 5.201, 7.278], [9.346, 6.672, 6.667], [8.536, 1.581, 11.408], [8.824, 0.057, 5.731], [5.912, 6.893, 10.78], [8.256, 4.909, 16.649], [0.888, 8.36, 9.669], [1.202, 10.078, 5.824], [2.55, 5.073, 7.904], [4.798, 6.534, 8.048], [0.476, 6.097, 11.058], [5.48, 5.456, 10.089], [6.364, 1.635, 5.76], [6.624, 3.254, 10.424], [6.475, 1.238, 7.342], [8.187, 2.888, 10.503], [3.366, 1.736, 6.113], [7.773, 1.135, 8.325], [0.888, 9.844, 7.414], [1.518, 7.299, 10.694], [8.456, 7.984, 6.992], [6.737, 3.186, 5.514], [7.408, 6.831, 11.407], [7.283, 0.005, 9.376], [1.851, 8.677, 5.23], [5.233, 0.744, 19.218], [5.321, 2.504, 23.307], [5.034, 6.962, 12.19], [8.63, 9.239, 19.536], [1.834, 5.78, 18.942], [3.57, 1.356, 23.731], [2.017, 3.776, 18.416], [2.88, 5.922, 16.82], [3.568, 10.421, 22.204], [7.073, 10.42, 22.202], [10.915, 6.019, 17.487], [5.32, 3.757, 21.725], [0.752, 7.367, 15.388], [7.073, 9.047, 23.672], [10.571, 9.046, 23.683], [8.831, 9.009, 21.721], [5.751, 9.416, 18.108], [3.568, 6.608, 23.732], [3.964, 2.379, 19.857], [5.321, 1.032, 21.916], [10.568, 5.166, 22.208], [8.82, 6.285, 21.912], [7.071, 1.355, 23.73], [3.478, 5.151, 20.137], [8.786, 5.98, 19.32], [5.32, 7.754, 23.304], [2.545, 2.427, 16.94], [1.812, 9.008, 21.721], [8.823, 3.759, 21.724], [9.853, 7.688, 19.097], [3.47, 7.727, 14.76], [8.747, 8.357, 15.231], [1.819, 1.036, 21.915], [3.567, 5.168, 22.21], [5.319, 6.282, 21.918], [1.911, 2.512, 19.973], [6.27, 2.465, 18.916], [7.072, 3.796, 23.678], [1.99, 5.173, 13.916], [8.822, 1.035, 21.912], [0.849, 9.116, 17.332], [1.846, 1.096, 18.443], [1.819, 3.757, 21.728], [3.566, 9.048, 23.672], [7.07, 6.607, 23.731], [8.822, 2.502, 23.306], [7.07, 5.169, 22.207], [6.824, 8.913, 16.177], [5.321, 9.007, 21.721], [10.515, 2.387, 20.08], [3.574, 10.214, 20.03], [2.403, 7.866, 16.452], [5.26, 5.521, 18.256], [10.622, 5.33, 20.086], [7.388, 7.568, 19.756], [8.822, 7.754, 23.303], [7.149, 4.864, 20.134], [10.566, 3.794, 23.682], [9.86, 7.79, 16.904], [1.726, 9.654, 19.124], [1.817, 7.755, 23.305], [10.483, 10.118, 20.037], [10.567, 6.603, 23.733], [10.57, 10.416, 22.206], [10.57, 1.351, 23.733], [1.818, 6.283, 21.917], [5.247, 4.03, 19.6], [7.111, 10.573, 20.091], [5.832, 7.268, 16.201], [4.968, 5.398, 16.225], [3.57, 3.797, 23.683], [1.819, 2.502, 23.31], [4.663, 5.084, 14.115], [5.623, 10.483, 15.498], [3.229, 6.618, 13.259], [6.51, 0.374, 13.533], [8.25, 6.44, 17.34], [3.986, 3.583, 16.145], [9.928, 9.937, 14.27], [5.454, 2.092, 13.598], [4.393, 1.254, 17.444], [6.804, 4.53, 16.117], [0.87, 5.108, 15.554], [8.239, 0.594, 14.449], [8.512, 2.616, 19.688], [1.189, 3.154, 15.782], [3.224, 1.262, 15.21], [6.9, 6.802, 13.461], [9.354, 4.948, 15.463], [8.421, 9.317, 17.541], [2.494, 7.721, 18.769], [5.279, 7.718, 19.366], [3.884, 3.11, 14.023], [8.768, 4.176, 18.064]]}, "run_times": ["melt and quench of 2 cells with the learned potential PET-MAD, 64 runs (166 atoms): 2,964 to 5,564 s each on 4 vCPUs (AMD EPYC).", "r²SCAN relaxation, 128 runs (166 atoms): 110 to 725 s each on 16 vCPUs (AMD EPYC, Intel Xeon).", "HSE06 single point, 4 runs (166 atoms): 494 to 808 s each on 16 vCPUs (AMD EPYC, Intel Xeon)."]}